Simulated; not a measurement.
{"formula": "TiRuO4", "space_group": "Cmmm", "property": "plasma frequency and Fermi velocity", "method": {"name": "r²SCAN", "program": "The DFT code and BoltzTraP2 26.3.1", "known_error": "In our tests on 28 metals, its plasma frequencies missed the measured ones by 13% in the median and were mostly too high, most of all in the magnets Fe and FeSn, at 1.7 and 2.6 times the measured."}, "notes": ["BoltzTraP2 interpolated the bands from 666 irreducible k-points. The sums over the Fermi surface are at 300 K, without spin–orbit coupling. The plasma frequency is Drude's, unscreened. All electrons are taken to have one mean free path λ, which isn't calculated. Correlations that make electrons heavier are left out.", "These are the figures of the magnetic order that is given, and can change much with that order.", "The remaining notes are on the crystal's structure and ground state.", "Without a U, r²SCAN can turn an insulating oxide or halide with moments into a metal.", "r²SCAN can give a metal moments that are too large, or that the real one lacks, and can choose the wrong order."], "caution": "Some of these results are doubtful; see the notes after them.", "structure": {"cell": {"a": 6.427, "b": 6.457, "c": 3.051}, "sites": [["Ti", "2a", 0, 0, 0], ["Ru", "2c", 0.5, 0, 0.5], ["O", "4h", 0.1941, 0, 0.5], ["O", "4i", 0, 0.3041, 0]], "relaxed_in": "r²SCAN", "starting_structure": "a calculated one from the Alexandria database"}, "values": {"plasma_frequency_eV": 0.53, "rms_fermi_velocity_1e5_m_per_s": 1.21, "resistivity_times_mean_free_path_1e-16_ohm_m2": 232, "lowest_plasma_frequency_eV": 0.37, "highest_plasma_frequency_eV": 0.61, "resistivity_times_mean_free_path_along_best_axis_1e-16_ohm_m2": 173, "resistivity_times_mean_free_path_along_worst_axis_1e-16_ohm_m2": 501}, "ground_state": {"method": "r²SCAN", "program": "dft", "energy_above_hull_meV_per_atom": 62, "magnetic_order": "antiferromagnetic"}, "notes_on_the_results": {"notes": ["The plasma frequency is 0.61 eV along c, 0.57 along b and 0.37 along a, with a root mean square of 0.53.", "The resistivity times λ is 173 × 10⁻¹⁶ Ω m² along c, 193 along b and 501 along a, with a harmonic mean of 232.", "In this method it has few carriers, whose number rests on a slight overlap of the bands, so these figures are only rough.", "The remaining notes are on the crystal's structure and ground state.", "Against the structure on which the magnetic orders were first compared, the lowest one's relaxation strains the crystal by up to 3.0%.", "The ground state leaves out spin–orbit coupling, which is strong on Ru, and can change or remove the moments, and with them the order and any gap."]}, "run_times": {"this_property": ["r²SCAN single point with band energies, 5 runs (12 atoms, 720 k-points, spin-polarised): from 14 s (bands at 111 k-points) to 26 s (bands at 666 k-points) on 16 vCPUs (AMD EPYC), summing to 95 s.", "BoltzTraP2, band interpolation and Boltzmann transport, 3 runs (12 atoms, 6 bands): from 3 s (111 irreducible k-points) to 6 s (666 irreducible k-points) on 4 vCPUs (Intel Xeon), summing to 12 s.", "Together these used 26 vCPU-minutes."]}}